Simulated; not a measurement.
{"formula": "ZnF2", "space_group": "P4_2/mnm", "property": "the electronic permittivity and Born charges in a chosen functional, on the same structure", "method": {"name": "the electrons' response, starting from the crystal as relaxed in r²SCAN", "program": "our DFT code", "settings": {"functional": "pbesol"}, "run_in": "PBEsol", "as_run": ["Our DFT code calculated the response to a field by perturbation theory in PBEsol, on the structure from r²SCAN."], "by_quantity": ["birefringence: PBEsol, on the structure from r²SCAN, of the electrons alone, at long wavelengths; in size", "electronic permittivity: PBEsol, on the structure from r²SCAN", "refractive index: PBEsol, on the structure from r²SCAN, of the electrons alone, at long wavelengths"], "in_general": "Perturbation theory in the chosen functional, with no U, gives the electrons' response to a uniform field, with local fields and exchange and correlation. The structure and magnetic order stay the ground state's, so a difference between functionals is the electrons' alone. Against about 20 crystals' measurements, the mean permittivity in PBEsol was typically 10% high, in r²SCAN 4% high and in HSE06 2% off, more at narrow gaps. Our DFT code, or in a repeat VASP, gives the permittivity and the Born charges, and our own scripts impose the crystal's symmetry and the charges' sum rule, and take square roots for the indices."}, "notes": ["Our DFT code calculated the response to a field by perturbation theory in PBEsol, on the structure from r²SCAN."], "structure": {"cell": {"a": 4.704, "c": 3.126}, "sites": [["Zn", "2a", 0, 0, 0], ["F", "4f", 0.3032, 0.3032, 0]], "relaxed_in": "r²SCAN", "starting_structure": "a measured one from the Crystallography Open Database"}, "values": {"electronic_permittivity_in_PBEsol": 2.61, "refractive_index_in_PBEsol": 1.616, "birefringence_in_PBEsol": 0.034}, "notes_on_the_results": {"notes": ["Electronic permittivity ε∞, with the ions held: 2.57 in the plane of a and b and 2.68 along c, with a mean of 2.61. Well below the gap and above the vibrations, the mean gives a refractive index of 1.616, and the birefringence is 0.034, with the higher index for a field along c.", "Born charges in e, as means over directions: Zn +2.30, F −1.15 (principal values −1.55, −1.21 and −0.69)."]}, "run_times": {"this_calculation": ["Our DFT code, PBEsol single point (6 atoms, 128 k-points): 1 s on 4 vCPUs (Intel Xeon).", "Our DFT code, PBEsol DFPT permittivity and Born charges with their ground state (6 atoms, 128 k-points): 13 s on 4 vCPUs (Intel Xeon).", "Together these used 56 vCPU-seconds."]}}